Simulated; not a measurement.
{"material": "amorphous SiO₂/largely crystalline HfO₂ with an oxide layer of 50% Mo and 50% Zr", "family": "dipole layers between amorphous silica and largely crystalline hafnia", "design": {"dopant": "Zr", "codopant": "Mo", "share": 50}, "added_cations_1e14_per_cm2": {"Mo": 3.63, "Zr": 3.63}, "method": "Learned potentials made this structure. NEP89 quenched the two films, and PET-MAD relaxed them, and then, with every mass set to 25 u, melted the middle of the stack at 5000 K, held it at 3200 K for 4.5 ps, cooled it to 1400 K in 9 ps and then to 100 K, and relaxed it. r²SCAN at 500 eV (PAW, Γ point, dipole correction) then relaxed it for up to 12 steps, towards 0.12 eV/Å. Atoms tagged 0 stayed where the potentials put them, and those tagged 2 moved as one body. The undoped stacks' and crystalline oxides' values were calculated beforehand in the DFT code, with the same PAW files. A threshold shift is the vacuum step of a blank, which is the same stack with a layer of HfO₂, less this stack's.", "check_against_measurements": "This method missed its check: for six elements, differences between mean shifts were 0.32 V off, where 0.25 was allowed and predicting no change gives 0.44. That supports a large change's direction, and not its size. The other quantities are unchecked. No measured shift was compared for Mo. No measured shift was compared for Zr.", "limits": "There is no silicon channel, gate metal or fixed charge, and the layer was put at the interface by hand. The potentials have no explicit long-range electrostatics. PET-MAD's energies favour large dipoles more than r²SCAN's do, so it probably exaggerates differences between layers. The slab's free faces can set its gap. The melt's height is fixed by an assumed volume for each oxide, which the added thickness mostly repeats.", "note": "This is one small glass. Its step scatters from glass to glass by 0.6 to 1.2 V, depending on the layer, so only the mean of many is a prediction. A state's shares are as the DFT code divides it among the atoms, and another division would give other shares.", "zero_of_the_shifts": "The blank only adds HfO₂ to HfO₂, which should shift nothing, yet its vacuum step lies 0.26 ± 0.05 V from that of the stack with no layer, for an unknown cause. So the zero of these shifts is unsure by about that much, and those from the blank were mostly more negative than the measured ones. This layer's mean shift is negative from the blank and positive from the stack with no layer, so the calculation doesn't show which way it moves a threshold.", "threshold_shift_of_all_cells_V": {"mean": -0.153, "standard_error": 0.071, "cells": 123, "mean_from_the_stack_with_no_layer": 0.115}, "r2SCAN": {"vacuum_step_hafnia_less_silica_eV": -0.071, "slab_gap_eV": 2.085, "highest_filled_state_shares": {"O": 0.95, "Si": 0.0, "Hf": 0.05, "Zr": 0.0, "Mo": 0.0}, "lowest_empty_state_shares": {"O": 0.41, "Si": 0.01, "Hf": 0.0, "Zr": 0.02, "Mo": 0.56}, "threshold_shift_V": -1.357, "largest_force_left_eV_per_angstrom": 0.103, "dopants": {"Mo": {"effective_coordination_number": 3.86, "oxygen_bond_angstrom": 1.79, "share_of_its_oxygens_on_Si": 0.41, "share_of_its_oxygens_on_Hf": 0.12}, "Zr": {"effective_coordination_number": 4.97, "oxygen_bond_angstrom": 2.06, "share_of_its_oxygens_on_Si": 0.21, "share_of_its_oxygens_on_Hf": 0.53}}, "Si_O_Si_bridges": 43, "oxygens_on_one_Si": 10, "O_O_bonds": 0}, "structure_from_the_learned_potentials": {"cell_angstrom": [10.5, 10.5, 30.0], "elements": "O Si Si Si O O O Si O O O Si Si O Si O Si Si Si O Si O O Si O O O Si Si O O O O O Si O O Si O O Si O O O O Si O O Si O O O O Si O Si O O O Si Si O O Si O O O O O O O O O O O O O O O Hf O O O Hf O O O Hf O O Hf O Hf O O O O Hf O O O Hf O O Hf O O Hf Hf Hf O O O Hf O Hf O O O O O Hf Hf Hf Hf O O O Hf Hf O O Hf O O O Hf Hf Hf O Hf O O O O Zr O O Mo Mo Mo O Zr O O O O O O Mo O O Zr O O O O Zr O O O O", "tags": "0011110000011011100100011010011000111010011111001101010011111000110111101221211111121212122121112112222112212112212122121212211112221222112122211111111111111111111111111111", "positions_angstrom": [[3.377, 3.662, 5.957], [4.443, 4.417, 6.941], [7.041, 6.392, 9.122], [4.467, 10.37, 12.906], [7.8, 8.956, 11.81], [8.954, 9.973, 13.891], [4.053, 10.207, 8.406], [3.452, 9.07, 7.403], [10.32, 10.194, 5.771], [0.429, 7.787, 7.054], [9.6, 4.135, 7.269], [2.127, 9.155, 14.038], [4.715, 0.311, 9.769], [0.727, 4.237, 5.314], [6.45, 3.852, 10.908], [3.935, 1.693, 9.71], [0.515, 8.307, 11.44], [1.226, 7.245, 8.402], [0.24, 4.218, 8.387], [7.747, 4.724, 15.167], [5.361, 7.169, 6.886], [0.87, 9.965, 8.226], [9.397, 2.346, 5.28], [8.823, 10.101, 12.302], [0.859, 1.306, 9.991], [4.699, 8.564, 6.499], [7.296, 2.704, 10.109], [9.644, 3.925, 5.682], [10.428, 0.563, 8.901], [9.896, 7.446, 14.487], [8.908, 0.372, 9.486], [4.219, 6.012, 6.818], [7.773, 5.666, 7.913], [6.551, 6.678, 5.894], [0.808, 2.761, 10.691], [7.015, 3.921, 12.443], [10.282, 3.7, 9.829], [0.819, 9.331, 6.726], [4.526, 6.812, 16.306], [2.749, 7.837, 8.241], [1.814, 3.294, 6.16], [8.118, 7.234, 9.962], [4.512, 10.202, 11.292], [2.905, 10.388, 13.35], [3.119, 8.455, 15.143], [9.832, 9.054, 14.906], [6.019, 4.172, 6.548], [0.948, 5.666, 8.499], [7.654, 1.111, 10.228], [6.331, 0.371, 9.65], [9.992, 1.498, 7.648], [10.284, 9.759, 11.587], [1.41, 1.772, 5.75], [3.751, 3.258, 9.891], [2.364, 9.515, 6.275], [7.235, 5.285, 6.404], [0.829, 9.69, 14.81], [2.276, 3.459, 10.567], [0.883, 7.883, 9.931], [10.048, 3.342, 13.458], [8.238, 7.443, 11.55], [4.112, 3.984, 8.466], [5.928, 7.349, 8.413], [10.37, 1.303, 6.066], [7.288, 6.552, 12.462], [0.1, 2.579, 12.135], [1.483, 3.366, 7.758], [8.083, 0.948, 11.807], [4.851, 3.634, 11.018], [6.515, 5.255, 10.122], [1.467, 5.768, 12.2], [8.346, 4.826, 5.287], [10.404, 1.005, 18.931], [3.393, 5.322, 22.902], [10.392, 0.071, 22.899], [8.646, 1.506, 21.101], [6.892, 7.849, 22.712], [5.118, 1.467, 21.079], [8.791, 5.306, 17.471], [3.439, 8.027, 20.498], [3.52, 6.612, 19.024], [1.574, 1.276, 21.048], [6.735, 7.267, 14.936], [10.393, 3.848, 24.288], [1.682, 9.096, 20.821], [8.641, 2.554, 24.66], [10.256, 4.452, 20.403], [1.642, 1.184, 23.182], [5.021, 1.314, 13.532], [5.142, 7.806, 24.668], [3.393, 3.846, 24.285], [8.09, 8.349, 18.457], [5.144, 1.183, 23.182], [10.386, 6.511, 19.101], [1.726, 6.552, 21.045], [7.086, 0.151, 19.242], [3.391, 2.595, 22.699], [8.848, 10.307, 18.236], [2.021, 5.358, 17.556], [1.646, 4.994, 24.719], [3.392, 0.068, 22.896], [8.642, 6.44, 23.199], [1.642, 2.554, 24.653], [5.616, 2.101, 18.64], [1.611, 5.119, 19.569], [8.643, 10.25, 24.716], [10.393, 5.324, 22.907], [7.13, 8.206, 20.32], [10.392, 9.103, 24.295], [1.545, 10.367, 19.311], [5.071, 6.726, 21.115], [5.142, 2.553, 24.654], [10.385, 2.599, 22.701], [8.494, 5.096, 19.482], [5.143, 4.993, 24.718], [10.329, 7.966, 20.608], [10.384, 7.85, 22.713], [8.64, 7.807, 24.674], [5.229, 5.146, 14.088], [6.891, 2.597, 22.7], [6.662, 4.189, 20.274], [8.642, 1.187, 23.185], [6.902, 2.166, 20.264], [5.145, 6.435, 23.196], [6.894, 3.846, 24.287], [8.779, 9.196, 20.797], [5.141, 9.083, 19.973], [6.814, 6.447, 19.121], [5.154, 0.19, 18.476], [3.393, 9.102, 24.291], [6.894, 5.322, 22.904], [1.644, 10.249, 24.713], [10.303, 2.455, 20.398], [5.141, 10.249, 24.714], [1.64, 7.807, 24.666], [8.644, 4.995, 24.72], [5.195, 5.449, 19.67], [3.317, 2.345, 20.522], [6.893, 9.101, 24.294], [3.491, 3.173, 15.528], [1.643, 6.436, 23.196], [6.893, 0.069, 22.899], [3.39, 7.847, 22.711], [8.594, 6.641, 21.012], [0.929, 3.961, 14.104], [9.504, 7.282, 17.406], [0.805, 7.626, 16.714], [9.166, 9.17, 16.365], [5.313, 8.153, 15.403], [4.844, 2.021, 15.265], [0.504, 5.997, 13.556], [0.035, 9.045, 18.774], [1.75, 4.155, 15.988], [5.734, 9.214, 16.734], [3.313, 0.883, 19.082], [8.416, 1.245, 16.934], [9.839, 7.229, 11.904], [1.625, 3.124, 19.438], [2.859, 8.976, 18.41], [6.88, 5.258, 13.765], [5.23, 9.214, 13.76], [9.491, 4.887, 13.124], [2.651, 7.405, 17.125], [1.691, 6.032, 14.938], [8.576, 3.063, 19.01], [6.32, 2.712, 15.742], [9.18, 2.585, 14.527], [8.746, 3.094, 16.537], [3.615, 4.292, 20.225], [1.583, 8.237, 12.725], [4.478, 0.778, 16.415], [0.237, 3.235, 16.707]]}, "structure_after_r2SCAN": {"cell_angstrom": [10.5, 10.5, 30.0], "elements": "O Si Si Si O O O Si O O O Si Si O Si O Si Si Si O Si O O Si O O O Si Si O O O O O Si O O Si O O Si O O O O Si O O Si O O O O Si O Si O O O Si Si O O Si O O O O O O O O O O O O O O O Hf O O O Hf O O O Hf O O Hf O Hf O O O O Hf O O O Hf O O Hf O O Hf Hf Hf O O O Hf O Hf O O O O O Hf Hf Hf Hf O O O Hf Hf O O Hf O O O Hf Hf Hf O Hf O O O O Zr O O Mo Mo Mo O Zr O O O O O O Mo O O Zr O O O O Zr O O O O", "tags": "0011110000011011100100011010011000111010011111001101010011111000110111101221211111121212122121112112222112212112212122121212211112221222112122211111111111111111111111111111", "positions_angstrom": [[3.377, 3.662, 5.957], [4.443, 4.417, 6.941], [7.035, 6.389, 9.115], [4.505, 10.222, 12.837], [7.794, 8.95, 11.758], [8.989, 9.892, 13.835], [4.053, 10.207, 8.406], [3.452, 9.07, 7.403], [10.32, 10.194, 5.771], [0.429, 7.787, 7.054], [9.6, 4.135, 7.269], [2.154, 9.056, 13.968], [4.729, 0.284, 9.76], [0.727, 4.237, 5.314], [6.451, 3.84, 10.871], [3.975, 1.682, 9.738], [0.506, 8.281, 11.41], [1.226, 7.245, 8.402], [0.24, 4.218, 8.387], [7.665, 4.53, 15.062], [5.361, 7.169, 6.886], [0.87, 9.965, 8.226], [9.397, 2.346, 5.28], [8.832, 10.08, 12.26], [0.89, 1.3, 9.954], [4.699, 8.564, 6.499], [7.275, 2.686, 10.058], [9.644, 3.925, 5.682], [10.428, 0.563, 8.901], [9.92, 7.334, 14.392], [8.91, 0.366, 9.47], [4.219, 6.012, 6.818], [7.773, 5.666, 7.913], [6.551, 6.678, 5.894], [0.815, 2.744, 10.666], [7.038, 3.891, 12.38], [10.282, 3.689, 9.819], [0.819, 9.331, 6.726], [4.532, 6.62, 16.152], [2.749, 7.837, 8.241], [1.814, 3.294, 6.16], [8.124, 7.235, 9.92], [4.498, 10.08, 11.223], [2.955, 10.3, 13.322], [3.141, 8.295, 15.023], [9.865, 8.942, 14.819], [6.019, 4.172, 6.548], [0.948, 5.666, 8.499], [7.655, 1.104, 10.209], [6.342, 0.341, 9.646], [9.992, 1.498, 7.648], [10.292, 9.741, 11.541], [1.41, 1.772, 5.75], [3.76, 3.248, 9.891], [2.364, 9.515, 6.275], [7.235, 5.285, 6.404], [0.86, 9.591, 14.748], [2.282, 3.438, 10.555], [0.878, 7.874, 9.904], [9.944, 3.26, 13.363], [8.228, 7.432, 11.513], [4.112, 3.984, 8.466], [5.928, 7.349, 8.413], [10.37, 1.303, 6.066], [7.282, 6.515, 12.386], [0.066, 2.505, 12.068], [1.483, 3.366, 7.758], [8.094, 0.937, 11.781], [4.851, 3.646, 11.011], [6.504, 5.241, 10.085], [1.43, 5.708, 12.092], [8.346, 4.826, 5.287], [10.37, 0.8, 18.731], [3.344, 5.081, 22.685], [10.343, -0.17, 22.682], [8.596, 1.296, 20.867], [6.843, 7.609, 22.494], [5.059, 1.208, 20.852], [8.767, 5.136, 17.287], [3.398, 7.804, 20.325], [3.479, 6.413, 18.827], [1.527, 1.054, 20.833], [6.775, 7.104, 14.853], [10.344, 3.607, 24.07], [1.64, 8.876, 20.625], [8.592, 2.314, 24.442], [10.183, 4.224, 20.186], [1.593, 0.944, 22.964], [5.12, 1.146, 13.422], [5.093, 7.566, 24.45], [3.344, 3.606, 24.067], [8.047, 8.135, 18.281], [5.095, 0.943, 22.964], [10.371, 6.302, 18.914], [1.686, 6.324, 20.84], [7.012, -0.012, 19.044], [3.342, 2.355, 22.481], [8.789, 10.112, 18.11], [2.004, 5.152, 17.372], [1.597, 4.754, 24.501], [3.343, -0.172, 22.678], [8.594, 6.199, 22.981], [1.593, 2.313, 24.435], [5.501, 1.925, 18.467], [1.54, 4.909, 19.372], [8.594, 10.01, 24.498], [10.344, 5.083, 22.689], [7.071, 7.949, 20.141], [10.343, 8.863, 24.077], [1.499, 10.149, 19.114], [5.031, 6.485, 20.897], [5.094, 2.312, 24.436], [10.336, 2.359, 22.483], [8.426, 4.883, 19.275], [5.094, 4.753, 24.5], [10.281, 7.755, 20.416], [10.335, 7.61, 22.495], [8.591, 7.567, 24.456], [5.182, 5.079, 13.956], [6.842, 2.357, 22.482], [6.613, 3.981, 20.061], [8.593, 0.946, 22.967], [6.835, 1.959, 20.077], [5.096, 6.195, 22.978], [6.845, 3.606, 24.069], [8.714, 8.978, 20.593], [5.098, 8.858, 19.798], [6.748, 6.229, 18.908], [5.077, -0.008, 18.332], [3.344, 8.862, 24.073], [6.846, 5.082, 22.686], [1.595, 10.009, 24.495], [10.27, 2.234, 20.215], [5.092, 10.008, 24.496], [1.591, 7.567, 24.448], [8.595, 4.755, 24.502], [5.135, 5.221, 19.438], [3.272, 2.142, 20.313], [6.844, 8.861, 24.076], [3.452, 2.956, 15.302], [1.594, 6.196, 22.978], [6.844, -0.172, 22.682], [3.341, 7.606, 22.493], [8.548, 6.415, 20.795], [0.835, 3.877, 14.001], [9.493, 7.112, 17.241], [0.806, 7.462, 16.562], [9.17, 9.016, 16.255], [5.311, 7.975, 15.286], [4.84, 1.831, 15.153], [0.496, 5.876, 13.476], [-0.019, 8.828, 18.6], [1.721, 3.93, 15.852], [5.725, 9.028, 16.61], [3.231, 0.694, 18.865], [8.373, 1.03, 16.766], [9.826, 7.216, 11.851], [1.576, 2.92, 19.25], [2.841, 8.782, 18.215], [6.846, 5.228, 13.716], [5.244, 9.017, 13.632], [9.444, 4.82, 13.03], [2.64, 7.202, 16.961], [1.72, 5.863, 14.811], [8.501, 2.864, 18.761], [6.255, 2.559, 15.741], [9.079, 2.454, 14.385], [8.684, 2.888, 16.44], [3.567, 4.08, 20.014], [1.606, 8.181, 12.645], [4.427, 0.565, 16.26], [0.188, 3.051, 16.55]]}, "run_times": ["melt and quench of 2 cells with the learned potential PET-MAD, 64 runs (172 atoms): 2,144 to 6,633 s each on 4 vCPUs (AMD EPYC, Intel Xeon).", "r²SCAN relaxation, 127 runs (172 atoms): 118 to 975 s each on 16 vCPUs (AMD EPYC, Intel Xeon).", "HSE06 single point, 4 runs (172 atoms): 532 to 841 s each on 16 vCPUs (AMD EPYC)."]}